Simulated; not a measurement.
{"formula": "SrAlSb2", "space_group": "C2/c", "property": "spin–orbit splittings at the band edges", "method": {"name": "r²SCAN with spin–orbit coupling", "program": "dft", "known_error": "In our tests on 11 semiconductors with no atom heavier than tellurium, r²SCAN's split-off energies were typically 5% under the measured ones (in Carrier and Wei, arXiv:cond-mat/0403409), while its gaps are usually too narrow, and its spin splittings have had only one test against measurement (Sakano et al., arXiv:1205.3005)."}, "notes": ["The bands, and so the gap, were made self-consistent with spin–orbit coupling, with no atom moved.", "The crystal has an inversion, which with time reversal keeps every level twofold, so no band's spins are split.", "Coordinates of k are in the reciprocal axes of the conventional cell.", "The remaining notes are on the crystal's structure and ground state.", "Without spin–orbit coupling, a narrow gap in r²SCAN+rVV10 of a compound of Sb, Te, Hg or Tl can be too wide as well as too narrow."], "values": {"r²SCAN_gap_without_the_coupling_eV": 0.63, "r²SCAN_gap_with_the_coupling_eV": 0.61, "valence_top_at": "zone-boundary point k = (0.5, 0.5, 0)", "conduction_bottom_at": "near k = (0, 0.33, 0)", "valence_spin_splitting_meV": 0, "valence_spin_splitting_coefficient_α_eV_Å": 0, "conduction_spin_splitting_meV": 0, "conduction_spin_splitting_coefficient_α_eV_Å": 0}, "structure": {"cell": {"a": 11.101, "b": 12.896, "c": 15.369, "beta": 109.96}, "sites": [["Sr", "8f", 0.0262, 0.2067, 0.3825], ["Sr", "8f", 0.2056, 0.4613, 0.1311], ["Al", "8f", 0.0616, 0.1551, 0.6455], ["Al", "8f", 0.1752, 0.4088, 0.8338], ["Sb", "4e", 0, 0.4433, 0.25], ["Sb", "4e", 0, 0.9794, 0.25], ["Sb", "8f", 0.119, 0.2881, 0.9587], ["Sb", "8f", 0.138, 0.0269, 0.5377], ["Sb", "8f", 0.2444, 0.292, 0.7155]], "relaxed_in": "r²SCAN+rVV10", "starting_structure": "a calculated one from the Alexandria database"}, "ground_state": {"method": "r²SCAN+rVV10", "program": "dft", "energy_above_hull_meV_per_atom": 102, "magnetic_order": "none"}, "notes_on_the_results": {"notes": ["Without the coupling, neither edge is a threefold level that lies clear of the other bands, so no split-off energy is given."]}, "run_times": {"this_property": ["r²SCAN single point (32 atoms, 12 k-points): 29 s on 4 vCPUs (Intel Xeon).", "r²SCAN single point (32 atoms, 45 k-points): 40 s on 16 vCPUs (Intel Xeon).", "r²SCAN single point with band energies, 3 runs (32 atoms, 24 k-points): from 21 s (bands at 10 k-points) to 56 s (bands at 52 k-points) on 16 vCPUs, summing to 1.9 min.", "r²SCAN+SOC single point with band energies (32 atoms, 18 k-points, with a search for the band edges over many further k-points): 70 s on 16 vCPUs (Intel Xeon).", "Together these used 62 vCPU-minutes."]}}